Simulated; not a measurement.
{"formula": "Rb2Bi2S3F2", "space_group": "C2/m", "property": "band gap", "method": {"name": "HSE06, without phonons or spin–orbit coupling, but for the values that name the coupling", "program": "dft", "known_error": "In our tests on 56 compounds of Tl, Pb or Bi, HSE06 without spin–orbit coupling missed the measured gap by 0.5 eV on average, and was usually too wide."}, "notes": ["The change that spin–orbit coupling makes to the gap is from HSE06 made self-consistent with it.", "In our tests on 16 gaps under 4 eV, HSE06 with the coupling was 0.2 eV narrower than measured on average, and it can be 1 eV narrower in an ionic crystal.", "Coordinates of k are in the reciprocal axes of the conventional cell."], "values": {"band_gap_eV": 2.13, "gap_type": "direct", "valence_top_at": "zone-boundary point k = (1, 0, 0)", "conduction_bottom_at": "zone-boundary point k = (1, 0, 0)", "least_direct_gap_eV": 2.13, "band_gap_with_spin_orbit_eV": 1.35, "gap_type_with_spin_orbit": "indirect", "least_direct_gap_with_spin_orbit_eV": 1.38}, "structure": {"cell": {"a": 13.872, "b": 4.01, "c": 9.614, "beta": 123.61}, "sites": [["Rb", "4i", 0.0872, 0, 0.4032], ["Bi", "4i", 0.3265, 0, 0.9052], ["S", "2a", 0, 0, 0], ["S", "4i", 0.3391, 0, 0.2221], ["F", "4i", 0.3113, 0, 0.6628]], "relaxed_in": "r²SCAN+rVV10", "starting_structure": "a calculated one, made by putting other elements into a structure from the Materials Project or the Crystallography Open Database and relaxing it with the learned potential PET-OMat"}, "ground_state": {"method": "r²SCAN+rVV10", "program": "dft", "energy_above_hull_meV_per_atom": 0, "band_gap_eV": 1.81, "band_gap_with_spin_orbit_eV": 1.08, "magnetic_order": "none"}, "notes_on_the_results": {"notes": ["The conduction bands are as low at the zone-boundary point k = (1, 0, −0.5), to within 0.01 eV."]}, "run_times": {"this_property": ["HSE06 single point with band energies, 2 runs (9 atoms): 9 s (24 k-points, bands at 1 k-point) and 14 s (54 k-points, bands at 5 k-points) on 16 vCPUs (Intel Xeon).", "HSE06+SOC single point with band energies (9 atoms, 24 k-points, bands at 1 k-point): 45 s on 16 vCPUs (AMD EPYC).", "Together these used 18 vCPU-minutes."]}}